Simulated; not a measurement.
{"formula": "CaNiH3BP2O10", "space_group": "C2/c", "property": "lattice thermal conductivity", "of": {"temperature_K": 300}, "method": {"name": "harmonic phonons by finite displacements in r²SCAN+U", "program": "Our DFT code for the forces and phonopy 4.13 for the interpolation, with our own scripts for the force constants and sums", "known_error": "In our tests of r²SCAN, 11 of 136 crystals with a measured structure had an imaginary mode, and in 7 crystals whose lowest mode was at 20i to 73i cm⁻¹, VASP's lay within 9 cm⁻¹ of it."}, "notes": ["The remaining notes are on the crystal's structure and ground state.", "In our tests on oxides of divalent Mn or Ni, the gap in r²SCAN with a U was mostly too narrow, by up to 1.8 eV.", "r²SCAN+U can choose the wrong magnetic order, or give one to a crystal that really has none."], "caution": "Some of these results are doubtful; see the notes after them.", "structure": {"cell": {"a": 10.275, "b": 8.308, "c": 9.156, "beta": 116.02}, "sites": [["Ca", "4e", 0, 0.1262, 0.25], ["Ni", "4c", 0.25, 0.25, 0], ["H", "4d", 0.25, 0.25, 0.5], ["H", "8f", 0.0149, 0.3253, 0.5828], ["B", "4e", 0, 0.5254, 0.25], ["P", "8f", 0.2168, 0.0664, 0.673], ["O", "8f", 0.0589, 0.3831, 0.8998], ["O", "8f", 0.1153, 0.4124, 0.2558], ["O", "8f", 0.1573, 0.1902, 0.5291], ["O", "8f", 0.1625, 0.1039, 0.7985], ["O", "8f", 0.1645, 0.1032, 0.1134]], "relaxed_in": "r²SCAN+U (U = 2.4 eV on Ni)", "starting_structure": "a measured one from the Crystallography Open Database"}, "values": {"conductivity_W_per_m_K": null}, "ground_state": {"method": "r²SCAN+U", "program": "our DFT code", "energy_above_hull_meV_per_atom": 0, "magnetic_order": "antiferromagnetic"}, "notes_on_the_results": {"notes": ["No conductivity was calculated, since the Boltzmann equation needs every phonon to be real.", "There are imaginary modes at 6 of the 6 wavevectors that were calculated. The lowest calculated mode is 548i cm⁻¹ at Γ. It has 60% of its kinetic energy on H, 22% on P and 10% on O. H moves furthest. So the crystal would distort at 0 K, unless zero-point motion prevents it. Heat can make such a structure stable, which harmonic phonons can't show."]}, "run_times": {"this_property": ["Our DFT code, r²SCAN+U single point, 257 runs (spin-polarised): from 23 s (36 atoms, 4×4×4 k-mesh) to 2.2 min (72 atoms, 32 k-points) on 16 vCPUs, summing to 4.3 h.", "Our DFT code, PBEsol+U single point, 2 runs (36 atoms, spin-polarised): 16 s (32 k-points) and 35 s (128 k-points) on 16 vCPUs (AMD EPYC).", "Our DFT code, PBEsol+U relaxation (36 atoms, 32 k-points, spin-polarised, 7 steps): 20 s on 16 vCPUs (AMD EPYC).", "Our DFT code, PBEsol+U single point with band energies, 2 runs (36 atoms, 128 k-points, spin-polarised): 50 s (bands at 86 k-points) and 59 s (bands at 136 k-points) on 16 vCPUs (AMD EPYC).", "Our DFT code, PBEsol+U DFPT permittivity and Born charges with their ground state (36 atoms, 32 k-points, further k-points of its own for the field's response, spin-polarised): 67 s on 16 vCPUs (AMD EPYC).", "phonopy, phonon spectrum and thermal properties from given force constants (36 atoms): 14 s on 4 vCPUs (AMD EPYC).", "phonopy, phonon density of states from given force constants (36 atoms): 6 s on 4 vCPUs (AMD EPYC).", "Together these used 71 vCPU-hours."]}}